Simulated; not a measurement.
{"material": "amorphous Sn₆₄Ga₂₇Mg₉ oxide", "family": "amorphous oxide semiconductors", "design": {"base": "Sn", "second": "Mg", "second_percent": 9, "third": "Ga", "third_percent": 27, "fourth": null, "fourth_percent": 0}, "nominal_atomic_percent": {"Ga": 9.73, "Mg": 3.24, "O": 63.96, "Sn": 23.06}, "method": "One cell of this glass, which learned potentials quenched from the melt and DFT then relaxed. One cell's values scatter about the glass's. Springs kept the hot anions from pairing. So fast a quench leaves more disorder than a real glass has, and the composition may really crystallise or unmix. VASP then calculated the cells in r²SCAN+rVV10 at one k-point, without spin. A cell counts as relaxed if no force is over 0.15 eV/Å. A learned potential proposes how the ions follow a strain or a field, and directions in which it slides are pinned. That can leave one cell's modulus a fifth too high. The moduli are Voigt's averages, an upper bound. Neighbours are counted within 1.32 times the cation's usual distance to its three nearest anions, and their means are over the cations. The mean bond length averages each kind of bond's median. The formation energy is from the elements' crystals and molecules, whose runs had their own cutoff and k-meshes, with no correction. The electrons' responses are plain r²SCAN's. ε∞ is from our DFT code, by perturbation theory on a 3×3×3 mesh, with the cells as VASP had relaxed them. The ions' part of κ is VASP's, with Born charges from a finite field at one k-point. The spectrum is VASP's, of independent electrons on a 3×3×3 mesh, with the empty bands raised by HSE06's shift. Tauc's line is fitted where α is 30,000 to 200,000 per cm, and no gap is given where it ends well below the cells' lowest transitions. The index is at 633 nm, from our DFT code's ε∞, with that spectrum's dispersion.", "check_against_measurements": {"summary": "Against measurements on dense films and bulk glasses of oxides and oxynitrides, this method's mean error, and its root-mean-square error in a change, were: density 1% low and 5% (45 cases); Young's modulus 18% low and 21% (29 cases); index 1% high and 3% (34 cases); dielectric constant κ 3% low and 37% (76 cases); Tauc gap 13% low and 23% (31 cases, and 1 with no value). Over amorphous materials of all sorts, they were 1% high and 2% for 50 bond lengths, and 1% high and 13% for 53 coordination numbers. No formation energy or thermal conductivity was compared. Those cases had ε∞ from VASP's finite field at one k-point, so the index and κ with our DFT code's ε∞ haven't been compared with measurements.", "properties": {"density": {"bar": "met", "least_change_taken_as_resolved": "12%"}, "Young's modulus": {"bar": "missed, with an error in a change of 21% (23% among films), against a bar of 11% and 64% for predicting no change", "least_change_taken_as_resolved": "26%"}, "refractive index": {"bar": "missed, with an error in a change of 4.1% among films, against a bar of 3.5% and 19% for predicting no change", "least_change_taken_as_resolved": "7%"}, "dielectric constant κ": {"bar": "missed, with an error in a change of 37% (45% among films), against a bar of 15% and 90% for predicting no change", "least_change_taken_as_resolved": "57%"}, "mean bond length": {"bar": "missed, with an error in a change of 2.7% among films, against a bar of 2% and 22% for predicting no change", "least_change_taken_as_resolved": "4%"}, "mean coordination number": {"bar": "missed, with an error in a change of 13% (15% among films), against a bar of 10% and 69% for predicting no change", "least_change_taken_as_resolved": "17%"}}}, "atoms_in_the_cell": {"Ga": 10, "Mg": 3, "O": 64, "Sn": 23}, "density_g_per_cm3": 6.113, "youngs_modulus_gpa": 128.041, "mean_coordination": 5.528, "mean_bond_length_angstrom": 2.032, "formation_energy_ev_per_atom": -1.877, "static_dielectric_constant": 14.146, "refractive_index": 2.072, "bulk_modulus_gpa": 116.051, "shear_modulus_gpa": 48.644, "electronic_dielectric_constant": 4.106, "hse06_gap_between_levels_at_gamma_ev": 2.586, "failures": [], "structure_from_the_learned_potential": {"cubic_cell_side_angstrom": 10.716, "positions_angstrom": {"Ga": [[5.774, 5.088, 2.164], [6.986, 4.335, 5.281], [9.401, 4.148, 7.847], [9.147, 9.777, 4.39], [3.956, 2.548, 5.815], [2.85, 1.864, 9.063], [5.291, 8.038, 0.974], [7.03, 7.777, 3.311], [3.296, 6.968, 7.64], [7.884, 0.001, 1.678]], "Mg": [[1.302, 9.97, 9.357], [9.321, 5.536, 2.993], [2.951, 10.233, 1.174]], "O": [[10.291, 8.891, 8.654], [9.064, 9.668, 0.533], [8.72, 6.947, 10.04], [0.187, 4.007, 6.682], [1.898, 5.438, 0.906], [8.124, 3.877, 9.361], [8.021, 5.036, 6.82], [6.441, 9.827, 5.203], [3.838, 2.525, 7.651], [9.49, 2.261, 7.751], [7.459, 7.925, 7.689], [4.991, 6.254, 0.912], [7.457, 6.375, 2.135], [4.409, 7.158, 6.049], [2.561, 6.068, 9.119], [9.661, 6.161, 4.832], [7.213, 1.138, 0.288], [4.37, 3.822, 1.567], [5.295, 4.19, 6.332], [1.031, 3.01, 1.908], [7.423, 2.591, 5.626], [3.56, 3.603, 4.286], [9.678, 4.707, 1.215], [10.181, 2.136, 10.606], [5.583, 8.736, 2.658], [2.562, 5.58, 6.367], [5.594, 10.284, 7.594], [6.969, 7.261, 5.089], [5.814, 5.124, 4.003], [2.285, 3.354, 10.065], [1.289, 1.077, 8.29], [10.594, 9.875, 3.221], [1.285, 7.916, 5.108], [9.296, 8.729, 5.858], [5.176, 1.324, 5.267], [1.014, 10.468, 0.583], [6.753, 1.093, 2.895], [10.567, 2.331, 4.597], [3.642, 9.831, 4.583], [1.933, 8.335, 7.975], [4.802, 2.364, 9.976], [5.103, 5.113, 9.236], [10.559, 7.035, 2.383], [3.201, 0.148, 9.716], [4.708, 8.004, 8.308], [0.714, 10.531, 5.822], [2.004, 8.68, 2.353], [1.82, 0.883, 3.014], [3.872, 8.819, 0.219], [6.447, 8.998, 10.418], [10.527, 6.728, 7.243], [6.801, 2.011, 8.093], [1.136, 4.943, 3.803], [3.562, 6.441, 3.308], [1.004, 8.016, 10.662], [8.219, 4.096, 3.769], [6.863, 3.949, 1.119], [8.224, 10.651, 8.542], [4.439, 0.663, 1.873], [2.164, 2.052, 5.614], [10.557, 4.997, 9.279], [8.122, 9.242, 2.968], [8.641, 0.552, 5.289], [9.174, 1.227, 2.371]], "Sn": [[8.602, 2.197, 4.053], [8.303, 8.848, 9.408], [0.648, 6.862, 9.159], [0.515, 3.969, 0.178], [1.756, 9.762, 4.127], [8.097, 5.254, 0.173], [0.698, 5.666, 5.646], [5.58, 2.199, 1.088], [0.436, 1.824, 6.613], [5.494, 3.455, 8.333], [4.785, 9.685, 9.359], [10.685, 8.783, 1.447], [0.261, 1.213, 1.622], [6.849, 0.805, 6.447], [8.546, 6.904, 6.3], [8.436, 1.73, 9.434], [5.19, 10.666, 3.693], [5.806, 8.453, 6.566], [1.79, 6.58, 2.569], [0.387, 8.78, 6.735], [4.075, 5.49, 4.96], [3.629, 4.937, 10.605], [1.711, 2.89, 3.814]]}}, "structure_relaxed_by_dft": {"cubic_cell_side_angstrom": 10.712, "positions_angstrom": {"Ga": [[5.74, 5.077, 2.165], [6.992, 4.344, 5.282], [9.395, 4.145, 7.852], [9.144, 9.773, 4.384], [3.958, 2.548, 5.809], [2.849, 1.865, 9.056], [5.299, 8.034, 0.978], [7.021, 7.76, 3.316], [3.298, 6.968, 7.64], [7.874, 10.705, 1.673]], "Mg": [[1.313, 9.973, 9.343], [9.317, 5.536, 2.984], [2.952, 10.23, 1.171]], "O": [[10.294, 8.894, 8.652], [9.069, 9.668, 0.523], [8.747, 6.945, 10.038], [0.189, 3.999, 6.677], [1.887, 5.439, 0.909], [8.105, 3.876, 9.366], [8.022, 5.04, 6.828], [6.454, 9.817, 5.206], [3.835, 2.547, 7.649], [9.485, 2.253, 7.75], [7.465, 7.927, 7.693], [4.961, 6.251, 0.913], [7.45, 6.374, 2.109], [4.407, 7.168, 6.041], [2.551, 6.067, 9.118], [9.654, 6.153, 4.828], [7.2, 1.134, 0.284], [4.343, 3.807, 1.566], [5.297, 4.204, 6.331], [1.025, 3.005, 1.903], [7.425, 2.593, 5.635], [3.559, 3.608, 4.275], [9.666, 4.71, 1.209], [10.17, 2.129, 10.604], [5.572, 8.737, 2.673], [2.559, 5.58, 6.366], [5.589, 10.282, 7.592], [6.968, 7.25, 5.101], [5.817, 5.138, 4.0], [2.274, 3.351, 10.063], [1.289, 1.074, 8.272], [10.596, 9.873, 3.212], [1.289, 7.919, 5.1], [9.305, 8.72, 5.855], [5.185, 1.322, 5.27], [1.019, 10.462, 0.576], [6.758, 1.097, 2.907], [10.556, 2.332, 4.58], [3.643, 9.836, 4.602], [1.945, 8.342, 7.968], [4.8, 2.365, 9.969], [5.101, 5.117, 9.24], [10.552, 7.031, 2.383], [3.198, 0.148, 9.716], [4.718, 7.997, 8.319], [0.704, 10.53, 5.81], [2.012, 8.677, 2.353], [1.833, 0.883, 3.006], [3.873, 8.817, 0.221], [6.46, 9.001, 10.421], [10.53, 6.723, 7.241], [6.793, 2.008, 8.097], [1.138, 4.941, 3.796], [3.564, 6.44, 3.315], [1.013, 8.008, 10.661], [8.217, 4.101, 3.763], [6.849, 3.936, 1.127], [8.219, 10.648, 8.524], [4.446, 0.655, 1.875], [2.157, 2.057, 5.61], [10.551, 4.984, 9.272], [8.121, 9.225, 2.955], [8.649, 0.553, 5.296], [9.169, 1.221, 2.368]], "Sn": [[8.583, 2.195, 4.044], [8.311, 8.848, 9.405], [0.639, 6.857, 9.161], [0.506, 3.963, 0.18], [1.761, 9.761, 4.124], [8.076, 5.261, 0.18], [0.697, 5.654, 5.642], [5.571, 2.196, 1.087], [0.424, 1.82, 6.598], [5.5, 3.464, 8.33], [4.79, 9.687, 9.359], [10.68, 8.777, 1.443], [0.259, 1.203, 1.622], [6.862, 0.801, 6.455], [8.551, 6.904, 6.305], [8.429, 1.728, 9.43], [5.195, 10.656, 3.703], [5.81, 8.45, 6.573], [1.794, 6.584, 2.571], [0.399, 8.781, 6.733], [4.081, 5.489, 4.966], [3.613, 4.936, 10.596], [1.71, 2.887, 3.804]]}}, "run_times": ["r²SCAN response to a field in our DFT code, 4 runs (100 to 102 atoms): 27 to 33 s each on one H100."]}